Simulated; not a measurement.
{"formula": "Ba6Lu2Mo3O18", "space_group": "R-3m", "property": "refractive index and optical absorption", "method": {"name": "r²SCAN by independent particles, moved to HSE06's gap, without excitons, local fields, phonons or spin–orbit coupling", "program": "dft", "known_error": "In our tests on 54 crystals with direct gaps over 1.2 eV, it missed the refractive index measured below the gap by 3% on average, while Abbe numbers were about a quarter too high, and absorption near the edge was often only half the measured."}, "notes": ["r²SCAN puts lutetium's filled 4f level too high, so it may form the valence top here or mix into it, where a real crystal's doesn't.", "The onsets share the error of HSE06's gap. In our tests on 25 oxides of early transition metals to which it gave 2 to 4 eV, HSE06 missed the measured gap, mostly an edge of absorption, by 0.4 eV on average, and was usually too wide.", "The remaining notes are on the crystal's structure and ground state.", "The gap in r²SCAN is typically 20 to 30% too narrow, by our tests."], "caution": "Some of these results are doubtful; see the notes after them.", "structure": {"cell": {"a": 5.85, "c": 42.529}, "sites": [["Ba", "6c", 0, 0, 0.0871], ["Ba", "6c", 0, 0, 0.1887], ["Ba", "6c", 0, 0, 0.3638], ["Lu", "6c", 0, 0, 0.2753], ["Mo", "3a", 0, 0, 0], ["Mo", "6c", 0, 0, 0.4493], ["O", "18h", 0.1558, 0.8442, 0.4183], ["O", "18h", 0.1558, 0.8442, 0.9741], ["O", "18h", 0.1579, 0.8421, 0.5302]], "relaxed_in": "r²SCAN", "starting_structure": "a guess, made by putting other elements into another crystal's structure, and relaxing or resizing it with learned potentials"}, "values": {"refractive_index_at_long_wavelengths": 2.19, "electronic_permittivity": 4.78, "refractive_index_at_589_nm": 2.27, "refractive_index_at_589_nm_by_polarisation": {"across c": 2.29, "along c": 2.23}, "birefringence_at_long_wavelengths": 0.054, "birefringence_at_589_nm": 0.058, "abbe_number": 18, "onset_of_direct_absorption_at_1_per_μm_eV": 3.39, "onset_above_band_gap_eV": 0.1, "onset_of_direct_absorption_at_10_per_μm_eV": 3.92, "direct_absorption_at_589_nm_per_μm": 0, "efficiency_of_an_ideal_solar_cell_0.5_μm_thick_by_direct_absorption_percent": 1.6}, "ground_state": {"method": "r²SCAN", "program": "dft", "energy_above_hull_meV_per_atom": 0, "magnetic_order": "none"}, "notes_on_the_results": {"notes": ["Every transition is moved up by 1.01 eV, which makes the least direct gap 3.35 eV, as in HSE06. The band gap in HSE06 is 3.29 eV, and without phonons nothing is absorbed between the two.", "The transition across r²SCAN's least direct gap, at Γ, is weak: its Kane energy 2|p|²/m is 0.08 eV, as a mean over polarisations (0.11 across c and 0.00 along c). That is summed over the 2 transitions within about 0.03 eV of the lowest. The first transition at that point whose mean Kane energy is 1 eV or more lies 1.08 eV higher.", "Some polarisation reaches 1 per μm at 3.38 eV, and at 3.49 eV all of them do, a spread of 0.12 eV. By axis, it is first reached at 3.38 eV across c and 3.49 eV along c.", "Up to 10 eV, the mean ε₂, smoothed by 0.1 eV, has peaks of 6.1 at 5.4 eV and 6.5 at 8.6 eV.", "Spin–orbit coupling, which is left out, narrows the band gap by 0.09 eV, and may move the onsets by as much."]}, "run_times": {"this_property": ["HSE06 single point with band energies (29 atoms, 25 k-points, bands at 4 k-points): 64 s on 16 vCPUs (Intel Xeon).", "r²SCAN single point with independent-particle optics (29 atoms, 49 k-points, 274 bands, k·p interpolation between the k-points): 3.8 min on 4 vCPUs (Intel Xeon).", "r²SCAN single point with independent-particle optics (29 atoms, 49 k-points, 1 k-point for the optics, 97 empty bands): 75 s on 4 vCPUs (Intel Xeon).", "Together these used 37 vCPU-minutes."]}}